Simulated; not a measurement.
{"formula": "Ba3AuIn2", "space_group": "C2/c", "property": "plasma frequency and Fermi velocity", "method": {"name": "r²SCAN", "program": "The DFT code and BoltzTraP2 26.3.1", "known_error": "In our tests on 28 metals, its plasma frequencies missed the measured ones by 13% in the median and were mostly too high, most of all in the magnets Fe and FeSn, at 1.7 and 2.6 times the measured."}, "notes": ["BoltzTraP2 interpolated the bands from 928 irreducible k-points. The sums over the Fermi surface are at 300 K, without spin–orbit coupling. The plasma frequency is Drude's, unscreened. All electrons are taken to have one mean free path λ, which isn't calculated. Correlations that make electrons heavier are left out."], "values": {"plasma_frequency_eV": 1.72, "rms_fermi_velocity_1e5_m_per_s": 2.67, "resistivity_times_mean_free_path_1e-16_ohm_m2": 47.6, "lowest_plasma_frequency_eV": 1.21, "highest_plasma_frequency_eV": 2.25, "resistivity_times_mean_free_path_along_best_axis_1e-16_ohm_m2": 29.9, "resistivity_times_mean_free_path_along_worst_axis_1e-16_ohm_m2": 81.2}, "structure": {"cell": {"a": 11.27, "b": 11.903, "c": 7.289, "beta": 107.71}, "sites": [["Ba", "4e", 0, 0.0967, 0.25], ["Ba", "8f", 0.1602, 0.3883, 0.067], ["Au", "4e", 0, 0.8089, 0.25], ["In", "8f", 0.1671, 0.3085, 0.5852]], "relaxed_in": "r²SCAN", "starting_structure": "a calculated one from the Alexandria database"}, "ground_state": {"method": "r²SCAN", "program": "dft", "energy_above_hull_meV_per_atom": 59, "magnetic_order": "none"}, "notes_on_the_results": {"notes": ["The plasma frequency is 2.25 eV at 13° from a, 1.54 at 13° from the normal to the ab plane and 1.21 along b, with a root mean square of 1.72. On their own k-mesh, these sums have 0.62 states per eV and atom at the Fermi level.", "The resistivity times λ is 29.9 × 10⁻¹⁶ Ω m² at 7° from a, 57.9 at 7° from the normal to the ab plane and 81.2 along b, with a harmonic mean of 47.6."]}, "run_times": {"this_property": ["r²SCAN single point with band energies, 7 runs (12 atoms, 96 k-points): from 16 s (bands at 55 k-points) to 72 s (bands at 928 k-points) on 16 vCPUs (AMD EPYC), summing to 4.4 min.", "BoltzTraP2, band interpolation and Boltzmann transport, 4 runs (12 atoms, 8 bands): from 2 s (55 irreducible k-points) to 7 s (928 irreducible k-points) on 4 vCPUs (AMD EPYC), summing to 15 s.", "Together these used 71 vCPU-minutes."]}}